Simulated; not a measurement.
{"step": "CCHCH(C)O* → CCHO* + CHC*", "face": "Ir(211)", "about": "Part of a network of reactions for the thermal atomic layer deposition of Ir on itself. The slab was cut from the crystal at rev-vdW-DF2's lattice (a = 3.859 Å), and is 8.5 Å thick, with its lowest 50% of atoms held. It has (111) terraces three atoms wide, between (100) steps. In rev-vdW-DF2's tests of this slab with Cl, CO and an adatom, a finer k-mesh than the energies' moved an energy of adsorption by up to 0.008 eV (0.4%), a wider cell (where the site was the same) by 0.009 eV (0.5%), and more held layers by 0.02 eV (1.2%), where the percentages are of those energies' mean size.", "method": "Plane-wave PAW DFT in our DFT code. rev-vdW-DF2 made the structures and vibrations, from starts that learned potentials proposed, and r²SCAN+rVV10, optB88-vdW and RPBE are single points on those structures. optB88-vdW is close kin to rev-vdW-DF2, so their agreement shows little, and RPBE has no dispersion, so it binds large fragments too weakly. A star marks what is adsorbed. Each fragment is alone in its cell on a clean face, where a film that grows is crowded and rough. Energies are electronic, with no zero-point energy unless they say so. The slab is Ir72, with its lowest 36 atoms held, in a cell of 1.09 nm² by 25 Å, with a dipole correction. Its k-mesh is 2×2 shifted for structures and 3×3 shifted for energies, which are extrapolated from a Gaussian smearing of 0.2 eV. Each energy had a search for lower electronic states. rev-vdW-DF2's also tested for a magnet, and the other methods have spin only where it found one. Wavenumbers are with the slab held still, so by the reduced mass the stretch of a bond to one of its atoms is too low, by up to about half where that atom is much the lighter. Reactants and products are each at their lowest found, and apart, from runs that aren't among those timed here. Atoms count as bonded within 1.22 times the sum of their covalent radii plus 0.1 Å, and hollows of different stacking aren't told apart.", "search": "The learned potential PET-MAD began 18 scans and 40 guesses with the bonds half made, and refined the lowest, which it also tried at 24 other places. Another learned potential climbed from 32 copies of the lowest tops. DFT tried 4 of the lowest paths, and a lower one may exist. Moves between sites and conformers are taken to be faster than the step. One calculator jumped between all these structures, which is the likely cause of any warning on its trajectory's energy.", "known_errors": ["Against 15 barriers of small molecules on Ru, Rh, Ir and NiAl, derived from measurements (three are those of functionals that match molecular beams, one of them RPBE), the mean absolute error was 0.41 eV (46% of the mean size) in rev-vdW-DF2, 0.50 (55%) in r²SCAN+rVV10, 0.35 (39%) in optB88-vdW and 0.16 (18%) in RPBE. On average rev-vdW-DF2 put the 7 from the gas 0.56 eV (77%) too low, the 5 splittings on the surface 0.29 eV (31%) too low and the 3 recombinations 0.28 eV (22%) too high. In rev-vdW-DF2, 29 differences between them of over 0.2 eV (0.87 on average) were 58% off, and 86% had the right sign. So rev-vdW-DF2 missed our pass mark (0.2 eV and 25%, with differences under 50% off and 85% right in sign). RPBE met it. Trends between faces are barely tested. No measured case had a halogen, a precursor or a large ligand, or was on Mo or a silicide.", "A random 162 steps were searched again on PET-MAD alone, about three times as hard and from another seed. In rev-vdW-DF2 its top was over 0.1 eV lower (about 14% of a typical barrier) in 24, and that much higher in 11. Only 10 of the lower ones were converged saddles that lead to the products, and those were at most 0.5 eV lower.", "As a test of the program alone, VASP made r²SCAN+rVV10 single points on the same structures for 1099 steps of smaller fragments without spin. Its barriers differed from our DFT code's by a mean 0.004 eV (0.6% of their mean size), and by at most 0.03."], "outcome": "The top is a saddle that was converged on DFT's forces, with a negative curvature along its mode. DFT relaxations from its two sides gave the structures before and after it. Those could stop at 0.05 eV/Å, so either may be a shelf and no true minimum.", "top_above_the_reactants_eV": {"rev-vdW-DF2": 0.63, "r²SCAN+rVV10": 0.74, "optB88-vdW": 0.64, "RPBE": 0.59, "range": "0.15 eV, 23% of their mean size (0.11 eV without RPBE)"}, "reaction_energy_eV": {"rev-vdW-DF2": -0.99, "r²SCAN+rVV10": -1.05, "optB88-vdW": -0.97, "RPBE": -1.13, "range": "0.16 eV, 15% of their mean size (0.08 eV without RPBE)", "signs": "agree"}, "rates": {"about": "By transition-state theory, at kT/h over the highest in free energy of the top and the two sides, with no tunnelling, diffusion or count of equivalent paths. Where two fragments meet, a constant is per site, and is to be multiplied by both coverages. The adsorbate's atoms vibrate harmonically on a rigid slab, with imaginary modes and those under 50 cm⁻¹ raised to that, which understates the entropy of what is loosely bound.", "°C": [200, 300, 400], "forward": {"rev-vdW-DF2_zero_point_change_to_the_top_eV": -0.1, "rev-vdW-DF2_prefactor_over_the_top_at_300_°C_per_s": "2.7e+13", "log10_rate_constant_per_s": {"rev-vdW-DF2": [7.7, 8.8, 9.6], "r²SCAN+rVV10": [6.6, 7.9, 8.8], "optB88-vdW": [7.6, 8.7, 9.5], "RPBE": [8.1, 9.1, 9.9], "range": [1.5, 1.2, 1.1], "range_without_RPBE": [1.1, 0.9, 0.8]}}, "backward": {"rev-vdW-DF2_zero_point_change_to_the_top_eV": -0.02, "rev-vdW-DF2_prefactor_over_the_top_at_300_°C_per_s": "3.6e+12", "log10_rate_constant_per_s": {"rev-vdW-DF2": [-4.5, -1.5, 0.6], "r²SCAN+rVV10": [-6.2, -2.9, -0.6], "optB88-vdW": [-4.4, -1.5, 0.6], "RPBE": [-5.6, -2.4, -0.2], "range": [1.8, 1.4, 1.2], "range_without_RPBE": [1.8, 1.4, 1.2]}}}, "in_rev-vdW-DF2": {"apart": {"CCHCH(C)O*": "C to 3 Ir (×2); C to 1 Ir; O to 2 Ir", "CHC*": "C to 3 Ir; C to 2 Ir", "CCHO*": "C to 4 Ir; O to 1 Ir"}, "along_the_path": {"before": {"eV_against_the_top_on_the_structures_mesh": -0.32, "parting_C2–C4_Å": 1.59, "bonded": "C to 3 Ir (×2); C to 1 Ir; O to 1 Ir"}, "top": {"eV_against_the_top_on_the_structures_mesh": 0.0, "parting_C2–C4_Å": 2.0, "bonded": "C to 3 Ir; C to 1 Ir; C to 4 Ir; O to 1 Ir"}, "after": {"eV_against_the_top_on_the_structures_mesh": -1.26, "parting_C2–C4_Å": 3.17, "bonded": "C to 3 Ir; C to 2 Ir; C to 4 Ir; O to 1 Ir"}}, "at_the_top": {"bonds_to_the_slab_Å": {"C1–Ir(s)": [2.02, 2.06, 2.08], "C2–Ir(s)": [2.14], "C6–Ir(s)": [2.05, 2.12, 2.14, 2.39], "O7–Ir(s)": [2.09]}, "own_bonds_Å": {"C1–C2": 1.43, "C2–H3": 1.1, "C4–H5": 1.1, "C4–C6": 1.48, "C4–O7": 1.31}, "bader_charge_e": -1.07, "bader_charges_e": {"C1": -0.35, "C2": -0.18, "H3": 0.09, "C4": 0.71, "H5": 0.07, "C6": -0.4, "O7": -1.01}, "work_function_eV": {"clean": 5.53, "with_it": 5.21}, "d_band_centre_of_the_bonded_atoms_when_clean_eV": -2.15, "largest_move_of_a_slab_atom_Å": 0.15, "wavenumbers_cm-1": "518i 190 286 305 350 369 430 441 450 510 544 673 735 902 987 1048 1146 1211 1276 2952 3013", "structure_Å": "C1 0.00 0.00 0.13; C2 -0.18 -0.98 1.16; H3 -0.56 -0.75 2.16; C4 1.70 -1.62 1.41; H5 1.56 -2.01 2.44; C6 1.49 -2.58 0.30; O7 2.63 -0.71 1.30; Ir(s) -1.35 0.63 -1.30; Ir(s) 0.81 -1.10 -1.44; Ir(s) 1.11 1.52 -0.60; Ir(s) -0.63 -2.77 0.08; Ir(s) 2.89 -2.79 -1.28; Ir(s) 1.46 -4.61 0.03; Ir(s) 3.29 -0.20 -0.61"}}, "run_times": ["a search for a fragment's poses with the learned potential PET-MAD (79 atoms): 497 s on 16 vCPUs (Intel Xeon).", "a search for a step's saddles with the learned potential PET-MAD (79 atoms): 481 s on 16 vCPUs (AMD EPYC).", "rev-vdW-DF2 search for a saddle and its ends in our DFT code, with the learned potential PET-MAD choosing the steps, 2 runs (79 atoms): 619 to 685 s each on 16 vCPUs (AMD EPYC).", "rev-vdW-DF2 relaxation of a slab in our DFT code (72 atoms): 37 s on 16 vCPUs (AMD EPYC).", "rev-vdW-DF2 single point on a slab in our DFT code, with a search for lower electronic states, 3 runs (72 to 79 atoms): 23 to 446 s each on 16 vCPUs (AMD EPYC).", "r²SCAN+rVV10 single point on a slab in our DFT code, with a search for lower electronic states, 2 runs (72 to 79 atoms): 120 to 715 s each on 16 vCPUs (AMD EPYC).", "optB88-vdW single point on a slab in our DFT code, with a search for lower electronic states, 2 runs (72 to 79 atoms): 48 to 155 s each on 16 vCPUs (AMD EPYC, Intel Xeon).", "RPBE single point on a slab in our DFT code, with a search for lower electronic states, 2 runs (72 to 79 atoms): 37 to 71 s each on 16 vCPUs (AMD EPYC).", "searches for saddles and their ends with a learned potential, and not DFT (79 atoms): 34 s on one shared H100.", "rev-vdW-DF2 force constants of an adsorbate by finite differences in our DFT code, 2 runs (79 atoms): 354 to 387 s each on 16 vCPUs (AMD EPYC, Intel Xeon)."]}